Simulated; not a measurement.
{"formula": "Ni4InSb12", "space_group": "Im-3", "property": "Bader charges", "method": {"name": "r²SCAN, with Bader's analysis of the density", "program": "our DFT code", "known_error": "In our tests on over 100 crystals, our DFT code's and VASP's mean charges of an element differed by 0.01 e in the median, and by about 0.3 e at most, in perchlorates, where our DFT code's match a calculation with all the electrons."}, "notes": ["A Bader charge is not an oxidation state: in a salt it's usually smaller, and in an alloy it also counts how the atoms share the space.", "Our own script averages the atoms' charges, and gives any maximum of the density on a bond between two like atoms of a non-metal or metalloid to those atoms.", "Electrons between the atoms, as in an electride, count as an atom's unless the density has a maximum there.", "The values leave out spin–orbit coupling."], "values": {"mean_charges_e": {"Ni": -0.22, "In": 0.42, "Sb": 0.04}, "mean_basin_volumes_Å3": {"Ni": 14.0, "In": 24.5, "Sb": 26.3}}, "structure": {"cell": {"a": 9.254}, "sites": [["Ni", "8c", 0.25, 0.25, 0.25], ["In", "2a", 0, 0, 0], ["Sb", "24g", 0, 0.1591, 0.3375]], "relaxed_in": "r²SCAN", "starting_structure": "a calculated one from the Alexandria database"}, "ground_state": {"method": "r²SCAN", "program": "our DFT code", "energy_above_hull_meV_per_atom": 62, "magnetic_order": "none"}, "run_times": {"this_property": ["Our DFT code, r²SCAN single point with Bader charges (17 atoms, 6×6×6 k-mesh): 73 s on 4 vCPUs (Intel Xeon)."]}}